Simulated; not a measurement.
{"formula": "Ca5Cu6O12", "space_group": "P2/c", "property": "vacancy", "of": {"defect": "O vacancy", "charge": 0}, "method": {"name": "r²SCAN supercell, relaxed in a fixed cell", "program": "dft", "known_error": "In 25 pure metals the vacancy's energy was 0.3 eV from the measured one on average and up to 1.1 eV off, and O's in twelve oxides 0.8 eV and up to 1.9; no alloy or metallic compound was checked, and of magnetic compounds only two oxides, whose O vacancies were 0.3 and 0.9 eV too high."}, "notes": ["Only the neutral defect was calculated, though in a crystal with a gap a charged one may cost less.", "An element's sites are numbered in the order in which the structure lists them.", "The remaining notes are on the crystal's structure and ground state.", "r²SCAN can choose the wrong magnetic order, or give one to a crystal that really has none."], "caution": "The crystal's structure or ground state is in some doubt; see the notes after the results.", "structure": {"cell": {"a": 5.434, "b": 6.354, "c": 16.799, "beta": 104.76}, "sites": [["Ca", "2e", 0, 0.26, 0.25], ["Ca", "4g", 0.005, 0.2505, 0.452], ["Ca", "4g", 0.0126, 0.2443, 0.8545], ["Cu", "2b", 0.5, 0.5, 0], ["Cu", "2f", 0.5, 0.018, 0.25], ["Cu", "4g", 0.4929, 0.0126, 0.082], ["Cu", "4g", 0.494, 0.4828, 0.6655], ["O", "4g", 0.2485, 0.4407, 0.5649], ["O", "4g", 0.2513, 0.0613, 0.9771], ["O", "4g", 0.2524, 0.0496, 0.1527], ["O", "4g", 0.2637, 0.4568, 0.3929], ["O", "4g", 0.264, 0.4693, 0.7323], ["O", "4g", 0.2704, 0.0038, 0.8117]], "relaxed_in": "r²SCAN", "starting_structure": "a calculated one from the Materials Project"}, "values": {"formation_energy_with_its_atom_put_in_its_element_eV": null, "element_as": null, "change_of_net_moment_muB": null}, "ground_state": {"method": "r²SCAN", "program": "dft", "energy_above_hull_meV_per_atom": 14, "magnetic_order": "antiferromagnetic"}, "notes_on_the_results": {"notes": ["Its energy isn't settled. The crystal itself has a lower form, into which the defect lets it relax. With the atom put back, the supercell of 184 atoms relaxes to 2 meV per atom under the crystal, or 0.44 eV in all. There O has moved furthest, by 0.17 Å, and to within 0.1 Å the space group is P2_1/c. In a supercell of 184 atoms that repeats every 12.6 Å, the calculation gave 2.49 eV for the vacancy on O5, against O₂ molecules. The vacancy is set against the supercell relaxed without it, which lies 0.44 eV under the undistorted crystal. A lone vacancy's energy in this crystal may be very different, so nothing here counts as a value. A learned potential (PET-OMat) gave DFT its first guess.", "The remaining notes are on the crystal's structure and ground state.", "Without a U, the gap in r²SCAN of a compound with moments on an open d shell can be several times too narrow."]}, "run_times": {"this_property": ["Choice of a supercell: 2 s on 16 vCPUs (Intel Xeon).", "The learned potential PET-OMat, relaxations of a supercell with a vacancy (183 atoms, 6 defect positions): 3.6 min on 16 vCPUs (AMD EPYC).", "r²SCAN relaxation in a fixed cell, 11 runs (9 k-points, spin-polarised): from 15 min (184 atoms, 7 steps) to 34 min (183 atoms, 15 steps) on 16 vCPUs (AMD EPYC), summing to 3.9 h.", "r²SCAN single point, 12 runs (spin-polarised): from 71 s (92 atoms, 18 k-points) to 15 min (183 atoms, 18 k-points) on 16 vCPUs (AMD EPYC), summing to 1.7 h.", "Together these used 91 vCPU-hours.", "Its runs, timed or not, include those on the perfect crystal, but not any shared ones behind its element's energy."]}}